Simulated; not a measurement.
{"reaction": "YCl2(OH) → YCl2 + OH", "what": "Loss of OH from dichloro(hydroxo)yttrium as a radical, in the gas", "ligands": {"OH": "hydroxo"}, "about": "Each species is calculated as one uncharged molecule in vacuum, in its lowest form found, whatever its form in a real solid, liquid or vapour. Molecules are chosen to fill series, and some have never been made.", "series": ["Loss of OH from MCl2(OH) as a radical, in the gas", "Loss of X from YCl2X as a radical, in the gas", "Loss of OH from Y(OH)Z2 as a radical, in the gas"], "method": {"program": "The DFT code, in Gaussian basis sets, with all electrons and scalar relativity (X2C).", "structures": "Shapes, conformers and spins were searched with the learned potential OrbMol-v2. The lowest few of each spin were then relaxed in PBE0-D3(BJ), which also gave the harmonic vibrations. That used x2c-TZVPPall on C and H, and the energies' basis on other atoms.", "energies": "Single points on those structures, each with a search for lower electronic states, in x2c-TZVPPall (quadruple zeta from K on) with added diffuse functions, and with no counterpoise correction. Open shells are unrestricted, and so is a singlet where that lowers it. Each species has the spin that is lowest in ωB97M-V, which is the main method. ωB97M(2) is a double hybrid. Its second-order term can fail badly for a partly filled d shell, above all in the first row.", "CCSD(T)": "On restricted Hartree–Fock orbitals, in x2c-TZVPPall, plus MP2's change on going to x2c-QZVPPall with added diffuse functions. Hf to Hg instead have cc-pwCVTZ-PP and cc-pwCVQZ-PP, with core potentials. The valence is correlated, with any shells just under it, and the rest is frozen. It isn't extrapolated to a complete basis.", "thermal_terms": "An ideal gas at 1 bar, of rigid rotors with PBE0-D3(BJ)'s unscaled harmonic vibrations. The entropy of modes under about 100 cm⁻¹ is damped by Grimme's formula. Only one conformer counts, so entropies and free energies of floppy molecules are rough. All the methods share these terms, and the spin–orbit shift.", "charges_and_bond_orders": "Intrinsic charges and spin populations come from the DFT code's own form of intrinsic atomic orbitals, and bond orders are Wiberg–Mayer indices in similar orbitals.", "spin_orbit_coupling": "Its shift is that of self-consistent two-component PBE0, in a triple-zeta basis with spin–orbit core potentials on heavy atoms. A light degenerate radical has its first-order lowering instead, and a free F, Cl or Br atom has its hydride's shift plus that lowering (an atom's from the DFT code's built-in PBE atom)."}, "check_against_measurements": "This reaction counts as unchecked, as the check had too few cases like it. On 30 measured transition metals' bond enthalpies (nearly all to F, Cl or methyl, and none of them to Zr or Hf), ωB97M-V is off by a mean of 18 kJ/mol (4.8%), and passes the marks that were set beforehand.", "check_of_the_search": "Of 139 random reactions that were searched again, with 2.5 times the effort and other random starts, 0 of 263 species and 2 of 32 saddles came out over 4 kJ/mol lower. The largest fall in a barrier was 41 kJ/mol (13%). The reaction enthalpies moved by a mean of 0.1 kJ/mol (0.04%). That leaves out 1 whose repeat hadn't ended.", "products_less_reactants": {"enthalpy_at_298_K_kJ_per_mol": {"ωB97M-V": 545.9, "PBE0-D3(BJ)": 525.0, "r²SCAN-D4": 529.5, "ωB97M(2)": 537.0, "CCSD(T)": 542.1}, "agreement": "The 5 values agree on its sign. They span 21 kJ/mol, or 4% of ωB97M-V's.", "its_parts_kJ_per_mol": {"ωB97M-V electronic energy": 554.3, "spin–orbit shift": -0.8, "PBE0-D3(BJ) zero-point energy": -10.6, "heating to 298 K": 3.0}, "PBE0-D3(BJ)_entropy_at_298_K_J_per_mol_K": 143, "ωB97M-V_Gibbs_energy_at_1_bar_kJ_per_mol": {"298 K": 503, "500 K": 474, "700 K": 444}, "D3(BJ)_dispersion's_part_of_PBE0's_value_kJ_per_mol": 1.0}, "the_broken_bond_in_PBE0-D3(BJ)": {"ligand": "OH", "distances_Å": {"Y–O": 1.974}, "bond_order": 1.03, "relaxed_force_constant_N_per_m": 353, "ligand's_intrinsic_charge_e": -0.41, "ligand's_Bader_charge_e": -0.71, "electronic_energy_to_part_the_unrelaxed_fragments_kJ_per_mol": 536, "their_relaxation_afterwards_kJ_per_mol": {"the rest": -3, "the ligand": -1}}, "ceilings_on_the_rate": {"method": "A rough ceiling, as no path was searched: the equilibrium constant, times the rate at which the two products would rejoin if every collision of hard spheres 5 Å across did so, and at most kT/h. A barrier to rejoining, a change of spin or the need to line up makes the real rate lower, perhaps by powers of ten. It's the forward rate alone, in the high-pressure limit, so a small molecule at a reactor's pressure can be far slower, and a surface far faster. The rates aren't checked against measurements, and an error of 10 kJ/mol changes one 8-fold at 300 °C. The methods share their entropies, whose error can be tenfold too, and isn't in the spread.", "200 °C": {"log10_of_the_rate_per_s": {"ωB97M-V": -42.7, "PBE0-D3(BJ)": -40.4, "r²SCAN-D4": -40.9, "ωB97M(2)": -41.7, "CCSD(T)": -42.3}, "spread_across_methods_in_powers_of_ten": 2.3, "in_ωB97M-V": {"set_by": "the products' parting", "ΔH_kJ_per_mol": 545, "log10_of_the_prefactor_of_exp(−ΔH/RT)_per_s": 17.4}}, "300 °C": {"log10_of_the_rate_per_s": {"ωB97M-V": -32.2, "PBE0-D3(BJ)": -30.3, "r²SCAN-D4": -30.7, "ωB97M(2)": -31.4, "CCSD(T)": -31.9}, "spread_across_methods_in_powers_of_ten": 1.9, "in_ωB97M-V": {"set_by": "the products' parting", "ΔH_kJ_per_mol": 544, "log10_of_the_prefactor_of_exp(−ΔH/RT)_per_s": 17.3}}, "400 °C": {"log10_of_the_rate_per_s": {"ωB97M-V": -24.9, "PBE0-D3(BJ)": -23.2, "r²SCAN-D4": -23.6, "ωB97M(2)": -24.2, "CCSD(T)": -24.6}, "spread_across_methods_in_powers_of_ten": 1.6, "in_ωB97M-V": {"set_by": "the products' parting", "ΔH_kJ_per_mol": 543, "log10_of_the_prefactor_of_exp(−ΔH/RT)_per_s": 17.3}}}, "species": [{"species": "YCl2(OH)", "name": "dichloro(hydroxo)yttrium", "formula": "HCl2OY", "spin": "singlet", "starts_relaxed": {"by the learned potential": 24, "by DFT, until clearly higher": 3}, "in_PBE0-D3(BJ)": {"bonds_to_the_centre": [{"ligand": "Cl", "count": 2, "distances_Å": {"Y–Cl": 2.461}, "bond_order": 0.87, "relaxed_force_constant_N_per_m": 179, "ligand's_intrinsic_charge_e": -0.48}, {"ligand": "OH", "count": 1, "distances_Å": {"Y–O": 1.974}, "bond_order": 1.03, "relaxed_force_constant_N_per_m": 353, "ligand's_intrinsic_charge_e": -0.41}], "angles_degrees": {"Cl–Y–Cl": [122], "Cl–Y–O": [119]}, "centre's_charge_e": {"intrinsic": 1.38, "Bader": 2.21}, "dipole_moment_D": 3.1, "highest_filled_level_eV": -8.71, "orbital_gap_eV": 6.38, "zero_point_energy_kJ_per_mol": 37.8, "entropy_at_298_K_J_per_mol_K": 350, "strongest_harmonic_infrared_bands_[cm⁻¹,km/mol]": [[282, 161], [372, 140], [432, 151], [660, 198], [3997, 194]], "atoms_Å": "Y 0.000 0.000 0.000; Cl 0.236 -2.441 0.206; Cl -0.386 1.093 -2.170; O 0.121 1.116 1.624; H 0.179 1.654 2.408"}}, {"species": "YCl2", "name": "yttrium dichloride", "formula": "Cl2Y", "spin": "doublet", "⟨S²⟩_in_ωB97M-V": 0.75, "starts_relaxed": {"by the learned potential": 8, "by DFT, until clearly higher": 3}, "in_PBE0-D3(BJ)": {"bonds_to_the_centre": [{"ligand": "Cl", "count": 2, "distances_Å": {"Y–Cl": 2.416}, "bond_order": 1.0, "relaxed_force_constant_N_per_m": 193, "ligand's_intrinsic_charge_e": -0.42}], "angles_degrees": {"Cl–Y–Cl": [125]}, "centre's_charge_e": {"intrinsic": 0.84, "Bader": 1.48}, "centre's_intrinsic_spin_population": 1.0, "dipole_moment_D": 3.05, "highest_filled_level_eV": -5.04, "orbital_gap_eV": 2.55, "zero_point_energy_kJ_per_mol": 4.7, "entropy_at_298_K_J_per_mol_K": 309, "strongest_harmonic_infrared_bands_[cm⁻¹,km/mol]": [[350, 23], [376, 106]], "atoms_Å": "Y 0.000 0.000 0.000; Cl 2.415 -0.073 0.029; Cl -1.364 0.538 -1.920"}}, {"species": "OH", "name": "hydroxyl radical", "formula": "HO", "smiles": "[OH]", "spin": "doublet", "⟨S²⟩_in_ωB97M-V": 0.753}], "run_times": ["search over shapes, conformers and spins, with the learned potential OrbMol-v2, 3 runs (2 to 5 atoms): 12 to 23 s each on 4 vCPUs (AMD EPYC, Intel Xeon).", "PBE0-D3(BJ) relaxations and vibrations, in the DFT code, 3 runs (2 to 5 atoms): 5 to 257 s each on 4 vCPUs (AMD EPYC).", "single points in four functionals, with PBE0's charges and bond orders, in the DFT code, 3 runs (2 to 5 atoms): 8 to 75 s each on 4 vCPUs (AMD EPYC).", "PBE0 single points without and with spin–orbit coupling, in the DFT code, 3 runs (2 to 5 atoms): 4 to 21 s each on 4 vCPUs (AMD EPYC).", "CCSD(T) in a triple-zeta basis, and MP2 in a quadruple-zeta one, in the DFT code, 2 runs (3 to 5 atoms): 31 to 43 s each on 8 vCPUs (AMD EPYC).", "CCSD(T) in a triple-zeta basis, and MP2 in a quadruple-zeta one, in the DFT code (2 atoms): 3 s on 4 vCPUs (AMD EPYC).", "PBE0-D3(BJ) single points of the two unrelaxed fragments, in the DFT code (3 atoms): 8 s on 4 vCPUs (AMD EPYC)."]}